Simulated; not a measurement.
{"title": "SiH₄(g) → SiH₃* + H*, at neighbouring atoms of two dimers in one row (bare Si and bare Si) on otherwise H-covered Si(001)-2×1", "sort": "dissociative adsorption", "process": "epitaxy on Si from the vapour, or its doping, pretreatment or contamination", "equation": "SiH₄(g) → SiH₃* + H*", "surface": "H-covered Si(001)-2×1: rows of dimers, eight to a cell. Each dangling bond bears H, except at the reacting site. The site is neighbouring atoms of two dimers in one row (Si and Si), which are bare. What it costs to uncover a site isn't counted. In the equation, * marks a group on the surface.", "molecules": ["silane"], "series": [{"series": "dissociative adsorption, as the cover of the other sites changes (reaction: SiH₄(g) → SiH₃* + H*; crystal: Si; face: (001)-2×1; at neighbouring atoms of two dimers in one row (bare Si and bare Si))", "what_changes": "the cover of the other sites", "here": "H"}, {"series": "dissociative adsorption, as the site changes (reaction: SiH₄(g) → SiH₃* + H*; crystal: Si; face: (001)-2×1; cover of the other sites: H)", "what_changes": "the site", "here": "at neighbouring atoms of two dimers in one row (bare Si and bare Si)"}, {"series": "dissociative adsorption, as the reaction changes (crystal: Si; face: (001)-2×1; cover of the other sites: H; at neighbouring atoms of two dimers in one row (bare Si and bare Si))", "what_changes": "the reaction", "here": "SiH₄(g) → SiH₃* + H*"}], "method": {"slab": "The slab has 7 atomic layers, and was built at the bulk's r²SCAN+rVV10 lattice constants. Its lowest two layers are held, as is the underside's ending of H. The top's reconstruction and cover were chosen, and weren't tested against others. For this record DFT relaxed all but the 64 held atoms of the slab's 158 (Si₁₁₂H₄₆), in a periodic cell of 15.37 by 15.37 Å at 90° (2.36 nm²) that is 25 Å high.", "dft": "Plane-wave PAW DFT in our DFT code, with a cutoff of 510 eV (around which the plane waves fade out), the single k-point (0.25, 0.25), Gaussian smearing of 0.02 eV and a dipole correction. Each gas is one molecule in a box, at the same cutoff. Structures were converged on r²SCAN+rVV10's own forces, to 0.03 eV/Å unless a doubt says otherwise, by our optimiser, in which a learned potential only chooses the next point. Each energy is then a single point with a search for lower electronic states, magnetic ones included. The values in HSE06-D3(BJ), rev-vdW-DF2 and RPBE are such single points on r²SCAN+rVV10's structures, and not those methods' own minima or saddles. RPBE has no dispersion term, so can put a state that dispersion binds, as it does a large adsorbed molecule, far too high.", "search": "Paths were searched with the potential PET-MAD (PET-MAD-S 1.6, learned from r²SCAN without spin), with D3(BJ) added. From 2 choices of reacting atoms it relaxed 97 poses with the bonds half made, tried to climb from 5 of them to saddles, and drove the bonds from 10 other starts, and found 10 paths, repeats included. One of the lowest paths was then tried in DFT. Each saddle has a negative curvature in DFT, and was followed down on both sides. A lower path, or another reaction altogether, may exist. Any barrier between the gas and the path's start wasn't searched for in DFT.", "zero_point_terms": "They are harmonic, from the vibrations of 14 atoms at and around the reacting bonds, with all the others held. Each is for r²SCAN+rVV10's own states, and needn't suit a method whose value is between others."}, "known_errors": ["This sort of step missed our check against measurements. Against 3 measured activation energies of hydrides' and HCl's sticking on Si(001) and Ge(001), with zero-point terms added and the lowest of our mechanisms for each, r²SCAN+rVV10 was off by 0.33 eV on average (98% of their mean size), and too low in each. On the same structures the error was 0.26 eV (77%) in HSE06-D3(BJ), 0.21 eV (62%) in rev-vdW-DF2, 0.19 eV (57%) in RPBE. An apparent activation energy of sticking is only a rough measure of the saddle's energy from the gas.", "In 94 random steps of this kind, a second search with two to four times the tries found a path more than 0.1 eV lower, or one with no barrier, in 6, where barriers averaged 1.0 eV. Six slower ones hadn't ended, and neither search can find a mechanism that wasn't among its routes.", "On our structures, mostly of non-metals, VASP's single points repeated 133 of r²SCAN+rVV10's barriers to 0.008 eV on average (1% of their mean size), and 159 reaction energies to 0.012 eV (1%). A finer k-mesh moved such values by under 0.01 eV on average (under 1%), and by 0.17 eV at most.", "Energies are electronic ones, extrapolated to no smearing, with no zero-point, thermal or entropy terms and no spin–orbit coupling. They hold for this slab and coverage, and the slab's size wasn't varied for this case."], "doubts": ["Some of these results are doubtful; see the notes after them."], "reacting_bonds": {"site_and_mechanism": "SiH₃ goes to a surface Si atom and H to the other", "bonds_to_form": ["Si159–Si11", "H160–Si15"], "bonds_to_break": ["Si159–H160"]}, "outcome": "One saddle was found on the path.", "values": [{"quantity": "barrier", "definition": "The energy of the saddle less that of the adsorbed complex. The path itself starts 0.12 eV above the latter, and no barrier between those two was calculated.", "eV": {"r²SCAN+rVV10": 0.15, "HSE06-D3(BJ)": 0.16, "rev-vdW-DF2": 0.0, "RPBE": 0.02}, "agreement": "The slab's 3 methods with dispersion span 0.16 eV, or 107% of r²SCAN+rVV10's value.", "zero_point_term_to_add_eV": {"r²SCAN+rVV10": -0.03}}, {"quantity": "saddle's energy from the gas", "definition": "The energy of the saddle less that of the reactants apart. It's negative where the saddle lies below the gas's level.", "eV": {"r²SCAN+rVV10": -0.09, "HSE06-D3(BJ)": -0.2, "rev-vdW-DF2": -0.3, "RPBE": 0.13}, "agreement": "The slab's 3 methods with dispersion agree on the sign, and span 0.21 eV. RPBE, without dispersion, has the opposite sign to r²SCAN+rVV10.", "zero_point_term_to_add_eV": {"r²SCAN+rVV10": 0.0}}, {"quantity": "reverse barrier", "definition": "The energy of the saddle less that of the path's end.", "eV": {"r²SCAN+rVV10": 2.39, "HSE06-D3(BJ)": 2.41, "rev-vdW-DF2": 2.16, "RPBE": 2.21}, "agreement": "The slab's 3 methods with dispersion span 0.25 eV, or 10% of r²SCAN+rVV10's value.", "zero_point_term_to_add_eV": {"r²SCAN+rVV10": -0.06}}, {"quantity": "largest rise", "definition": "Each method's own largest rise from one state to a later one, between the reactants and the products, among the states that it calculated. In r²SCAN+rVV10 it's from the adsorbed complex to the saddle.", "eV": {"r²SCAN+rVV10": 0.15, "HSE06-D3(BJ)": 0.16, "rev-vdW-DF2": 0.0, "RPBE": 0.13}, "agreement": "The slab's 3 methods with dispersion span 0.16 eV, or 107% of r²SCAN+rVV10's value.", "zero_point_term_to_add_eV": {"r²SCAN+rVV10": -0.03}}, {"quantity": "adsorption energy", "definition": "The energy of the adsorbed complex less that of the reactants apart. It's negative where the gas binds, before it reacts. Only places near the reacting sites were searched.", "eV": {"r²SCAN+rVV10": -0.24, "HSE06-D3(BJ)": -0.36, "rev-vdW-DF2": -0.29, "RPBE": 0.11}, "agreement": "The slab's 3 methods with dispersion agree on the sign, and span 0.12 eV, or 50% of r²SCAN+rVV10's value. RPBE, without dispersion, has the opposite sign to r²SCAN+rVV10.", "zero_point_term_to_add_eV": {"r²SCAN+rVV10": 0.02}}, {"quantity": "reaction energy", "definition": "The energy of the path's end less that of the reactants apart. It's negative where the step releases energy. The product is the minimum in which this path ends, and may not be the lowest.", "eV": {"r²SCAN+rVV10": -2.48, "HSE06-D3(BJ)": -2.61, "rev-vdW-DF2": -2.46, "RPBE": -2.08}, "agreement": "The slab's 3 methods with dispersion agree on the sign, and span 0.15 eV, or 6% of r²SCAN+rVV10's value. RPBE, without dispersion, has the same sign as r²SCAN+rVV10.", "zero_point_term_to_add_eV": {"r²SCAN+rVV10": 0.05}}], "rate_constants": {"about": "log₁₀ of rates in s⁻¹ over one saddle at one site, by harmonic transition-state theory. Each takes its method's energies, and r²SCAN+rVV10's quantum vibrations of the atoms that the zero-point terms cover, with those under 50 cm⁻¹ raised to that. The spread is that of the methods with dispersion. It isn't the whole error, since tunnelling, other paths, anharmonic motion and the other atoms' entropy are left out. None is given where a barrier is too low for the theory, or from a molecule that the method binds by under 3kT. They haven't been checked against measurements, and aren't rates of growth or etching.", "tables": [{"of": "From the gas over the saddle. It's for a free site and an ideal gas at 1 Torr, and holds while adsorbed molecules mostly desorb again. None is given where they would mostly fill the site.", "rates": [{"celsius": 400, "log10_per_second": {"r²SCAN+rVV10": 3.5, "HSE06-D3(BJ)": 4.4, "rev-vdW-DF2": null, "RPBE": 1.9}}, {"celsius": 600, "log10_per_second": {"r²SCAN+rVV10": 3.6, "HSE06-D3(BJ)": 4.2, "rev-vdW-DF2": 4.8, "RPBE": 2.3}, "spread_in_decades": 1.2}, {"celsius": 800, "log10_per_second": {"r²SCAN+rVV10": 3.6, "HSE06-D3(BJ)": 4.1, "rev-vdW-DF2": 4.6, "RPBE": 2.6}, "spread_in_decades": 1.0}, {"celsius": 1000, "log10_per_second": {"r²SCAN+rVV10": 3.7, "HSE06-D3(BJ)": 4.1, "rev-vdW-DF2": 4.5, "RPBE": 2.8}, "spread_in_decades": 0.8}]}, {"of": "From the adsorbed complex over the saddle. The molecule can desorb instead, so this doesn't rank gases by how readily they react.", "rates": [{"celsius": 400, "log10_per_second": {"r²SCAN+rVV10": 10.5, "HSE06-D3(BJ)": 10.4, "rev-vdW-DF2": null, "RPBE": null}}, {"celsius": 600, "log10_per_second": {"r²SCAN+rVV10": null, "HSE06-D3(BJ)": 10.7, "rev-vdW-DF2": null, "RPBE": null}}, {"celsius": 800, "log10_per_second": {"r²SCAN+rVV10": null, "HSE06-D3(BJ)": 10.8, "rev-vdW-DF2": null, "RPBE": null}}, {"celsius": 1000, "log10_per_second": {"r²SCAN+rVV10": null, "HSE06-D3(BJ)": 10.9, "rev-vdW-DF2": null, "RPBE": null}}]}, {"of": "Backwards from the path's end over the saddle.", "rates": [{"celsius": 400, "log10_per_second": {"r²SCAN+rVV10": -4.7, "HSE06-D3(BJ)": -4.9, "rev-vdW-DF2": -3.0, "RPBE": -3.4}, "spread_in_decades": 1.9}, {"celsius": 600, "log10_per_second": {"r²SCAN+rVV10": -0.6, "HSE06-D3(BJ)": -0.8, "rev-vdW-DF2": 0.7, "RPBE": 0.4}, "spread_in_decades": 1.5}, {"celsius": 800, "log10_per_second": {"r²SCAN+rVV10": 1.9, "HSE06-D3(BJ)": 1.8, "rev-vdW-DF2": 3.0, "RPBE": 2.7}, "spread_in_decades": 1.2}, {"celsius": 1000, "log10_per_second": {"r²SCAN+rVV10": 3.7, "HSE06-D3(BJ)": 3.6, "rev-vdW-DF2": 4.6, "RPBE": 4.4}, "spread_in_decades": 1.0}]}]}, "notes": ["The first search's path had its top at -0.09 eV from the reactants apart in r²SCAN+rVV10, and a saddle at which none of the step's bonds was clearly changing. So the search was repeated from another seed. That gave a path whose saddles and end reach -0.09 eV, and whose last energy, with any further reactions, is -2.47 eV. It was less sound or not clearly better, so this record gives the first. The first's last energy is -2.48 eV.", "HSE06-D3(BJ)'s values are less sure, since the program warned of the saddle (dispersion reference change)."], "states": {"about": "All of these are r²SCAN+rVV10's, unless a key names another method. An atom's number is its place in the cell, and a bonded neighbour is any atom within about 1.3 times the sum of the covalent radii, which at a saddle can be a mere contact. Energies count from the surface before the step, with any arriving gas far away. An imaginary wavenumber is from DFT's curvature along a direction that the optimiser's model gave, so its size is a lower limit. Stiff vibrations are the harmonic ones above 1300 cm⁻¹, of the atoms around the reacting bonds alone. Bader's charges are left out where their basins were doubtful, and on a slab with covalent bonds between like atoms, where their signs can mislead. Löwdin's are on another scale, and are too positive by the electrons that their orbitals miss, as their mean shows. Atoms' moments are Hirshfeld's. A slab's gap and edges are those of the whole thin slab at its k-points, surface states and underside included, so they aren't the material's own. Those points omit Γ, so they can overstate even the slab's gap, and serve only to compare states. Where a molecule has no bound empty level, its LUMO is a state of its box. The dipole is the whole cell's, and is positive where its positive end is on top.", "in_order": [{"state": "the surface before the step", "is": "a minimum", "stiff_vibrations_per_cm": [2157, 2160], "bonded_neighbours_Å": {"Si11": "Si27 2.34, Si23 2.34, Si12 2.40", "Si15": "Si31 2.34, Si27 2.34, Si16 2.40"}, "loewdin_charges_e": {"Si11": 0.03, "Si15": 0.02, "mean of all atoms": 0.04}, "moments_muB": {"cell": 0.0, "Si15": -0.57, "Si11": 0.57}, "gap_eV": {"r²SCAN+rVV10": 1.24, "HSE06-D3(BJ)": 1.55}, "band_edges_from_the_vacuum_eV": {"r²SCAN+rVV10": {"highest_filled": -5.13, "lowest_empty": -3.89}, "HSE06-D3(BJ)": {"highest_filled": -5.3, "lowest_empty": -3.74}}, "dipole_e_Å": 0.19}, {"state": "the arriving gas", "is": "a molecule of SiH₄", "lengths_Å": {"Si159–H160": 1.48}, "stiff_vibrations_per_cm": [2237, 2242, 2243, 2244], "bonded_neighbours_Å": {"Si159": "H162 1.48, H161 1.48, H160 1.48, H163 1.48", "H160": "Si159 1.48"}, "loewdin_charges_e": {"Si159": 0.56, "H160": -0.08, "mean of all atoms": 0.05}, "homo_lumo_gap_eV": {"r²SCAN+rVV10": 8.81, "HSE06-D3(BJ)": 9.0}}, {"state": "the adsorbed complex", "is": "a minimum off the path, the lowest that was found with the gas whole, which may lie at another site", "energy_eV": -0.24, "lengths_Å": {"Si159–H160": 1.49, "Si159–Si11": 3.67, "Si159–Si15": 3.87}, "stiff_vibrations_per_cm": [2157, 2160, 2202, 2216, 2228, 2232], "bonded_neighbours_Å": {"Si11": "Si27 2.34, Si23 2.34, Si12 2.40", "Si15": "Si27 2.34, Si31 2.34, Si16 2.40", "Si159": "H162 1.48, H163 1.48, H161 1.48, H160 1.49", "H160": "Si159 1.49"}, "loewdin_charges_e": {"Si11": 0.02, "Si15": 0.02, "Si159": 0.53, "H160": -0.08, "mean of all atoms": 0.04}, "moments_muB": {"cell": 0.0, "Si15": -0.52, "Si11": 0.51}, "gap_eV": {"r²SCAN+rVV10": 1.23, "HSE06-D3(BJ)": 1.55}, "dipole_e_Å": 0.21}, {"state": "the path's start", "is": "a minimum", "energy_eV": -0.12, "lengths_Å": {"Si159–Si11": 4.27, "H160–Si15": 1.83, "Si159–H160": 1.55}}, {"state": "the saddle", "is": "a saddle", "energy_eV": -0.09, "lengths_Å": {"Si159–Si11": 3.4, "H160–Si15": 1.88, "Si159–H160": 1.58}, "angles_deg": {"H160–Si159–Si11": 66, "Si159–H160–Si15": 152}, "imaginary_wavenumber_per_cm": 45, "stiff_vibrations_per_cm": [1641, 2144, 2158, 2198, 2239, 2265], "bonded_neighbours_Å": {"Si11": "Si27 2.35, Si23 2.40, Si12 2.43", "Si15": "H160 1.88, Si27 2.31, Si31 2.35, Si16 2.40", "Si159": "H161 1.48, H163 1.48, H162 1.49, H160 1.58", "H160": "Si159 1.58, Si15 1.88"}, "loewdin_charges_e": {"Si11": -0.17, "Si15": 0.19, "Si159": 0.58, "H160": -0.1, "mean of all atoms": 0.04}, "gap_eV": {"r²SCAN+rVV10": 1.05, "HSE06-D3(BJ)": 1.35}, "dipole_e_Å": 0.3}, {"state": "the path's end", "is": "a minimum", "energy_eV": -2.48, "lengths_Å": {"Si159–Si11": 2.34, "H160–Si15": 1.49, "Si159–H160": 3.93}, "stiff_vibrations_per_cm": [2151, 2154, 2161, 2200, 2210, 2212], "bonded_neighbours_Å": {"Si11": "Si159 2.34, Si27 2.36, Si23 2.36, Si12 2.41", "Si15": "H160 1.49, Si31 2.36, Si27 2.36, Si16 2.41", "Si159": "H162 1.49, H161 1.49, H163 1.49, Si11 2.34", "H160": "Si15 1.49"}, "loewdin_charges_e": {"Si11": 0.0, "Si15": 0.15, "Si159": 0.41, "H160": -0.04, "mean of all atoms": 0.04}, "gap_eV": {"r²SCAN+rVV10": 1.98, "HSE06-D3(BJ)": 2.43}, "dipole_e_Å": 0.2}]}, "structures": {"about": "Positions in Å of the reacting groups and the atoms that hold them, with the vacuum along +z. The slab is periodic in its plane, so two bonded atoms may be printed a cell apart. The minima and saddles are r²SCAN+rVV10's.", "the path's start": "Si11 8.28 7.69 15.31; Si12 10.71 7.68 15.02; Si15 8.49 11.46 14.63; Si16 10.87 11.51 14.94; Si23 7.82 5.87 13.82; Si27 7.80 9.42 13.75; Si31 7.77 13.50 13.74; Si159 6.70 11.26 17.04; H160 8.11 11.34 16.41; H161 6.94 10.90 18.46; H162 6.15 12.62 16.89; H163 5.94 10.23 16.30", "the saddle": "Si11 8.32 7.76 15.19; Si12 10.74 7.70 15.01; Si15 8.46 11.44 14.71; Si16 10.85 11.50 14.95; Si23 7.81 5.86 13.84; Si27 7.80 9.48 13.67; Si31 7.76 13.48 13.79; Si159 7.08 10.02 17.41; H160 8.08 10.64 16.37; H161 7.63 9.08 18.40; H162 6.75 11.29 18.12; H163 5.87 9.55 16.70", "the path's end": "Si11 8.40 7.69 14.99; Si12 10.81 7.69 14.98; Si15 8.40 11.53 14.99; Si16 10.81 11.53 14.99; Si23 7.80 5.77 13.76; Si27 7.80 9.61 13.76; Si31 7.80 13.45 13.77; Si159 7.64 7.69 17.20; H160 7.86 11.53 16.38; H161 8.12 6.48 17.91; H162 8.16 8.89 17.91; H163 6.16 7.72 17.25"}, "notes_on_the_results": {"doubts": ["At the saddle none of the step's own bonds is clearly forming or breaking: each is either well beyond a bond's length or little changed by the unstable mode, in which H162 moves most. So it's either a very loose saddle or that of another motion on the way, such as a group's turning. Values that rest on it are this path's, and a better path may lie lower."]}, "run_times": ["relaxations with the learned potential PET-MAD and D3(BJ) (158 atoms): 51 s on 8 vCPUs (AMD EPYC).", "r²SCAN+rVV10 relaxation in our DFT code, with the learned potential PET-MAD choosing the steps, 11 runs (158 to 163 atoms): 43 to 590 s each on 16 vCPUs (AMD EPYC, Intel Xeon).", "r²SCAN+rVV10 single point in our DFT code, with a search for lower electronic states, 17 runs (158 to 163 atoms): 140 to 378 s each on 16 vCPUs (AMD EPYC, Intel Xeon).", "search for the step's paths with the learned potential PET-MAD and D3(BJ), 2 runs (163 atoms): 1,166 to 5,534 s each on 16 vCPUs (AMD EPYC, Intel Xeon).", "r²SCAN+rVV10 relaxation of a molecule in our DFT code, with the learned potential PET-MAD choosing the steps (5 atoms): 19 s on 8 vCPUs (AMD EPYC).", "r²SCAN+rVV10 single point of a molecule in our DFT code, with a search for lower electronic states (5 atoms): 20 s on 8 vCPUs (AMD EPYC).", "r²SCAN+rVV10 search for saddles and their ends in our DFT code, with the learned potential PET-MAD choosing the steps, 2 runs (163 atoms): 4,043 to 4,282 s each on 16 vCPUs (AMD EPYC, Intel Xeon).", "rev-vdW-DF2 single point of a molecule in our DFT code, with a search for lower electronic states (5 atoms): 10 s on 8 vCPUs (AMD EPYC).", "RPBE single point of a molecule in our DFT code, with a search for lower electronic states (5 atoms): 6 s on 8 vCPUs (AMD EPYC).", "HSE06-D3(BJ) single point of a molecule in our DFT code, with a search for lower electronic states (5 atoms): 15 s on 8 vCPUs (AMD EPYC).", "rev-vdW-DF2 single point in our DFT code, with a search for lower electronic states (158 atoms): 177 s on 16 vCPUs (AMD EPYC).", "RPBE single point in our DFT code, with a search for lower electronic states (158 atoms): 117 s on 16 vCPUs (AMD EPYC).", "HSE06-D3(BJ) single point in our DFT code, with a search for lower electronic states (158 atoms): 20 s on one H200.", "rev-vdW-DF2 single points on 3 structures in our DFT code, with a search for lower electronic states, 2 runs (163 atoms): 345 to 408 s each on 16 vCPUs (AMD EPYC, Intel Xeon).", "RPBE single points on 3 structures in our DFT code, with a search for lower electronic states, 2 runs (163 atoms): 268 to 289 s each on 16 vCPUs (AMD EPYC).", "HSE06-D3(BJ) single points on 3 structures in our DFT code, with a search for lower electronic states, 2 runs (163 atoms): 67 to 75 s each on one H200.", "r²SCAN+rVV10 force constants by finite differences in our DFT code, 6 runs (158 to 163 atoms): 1,093 to 4,666 s each on 16 vCPUs (AMD EPYC).", "r²SCAN+rVV10 force constants by finite differences in our DFT code (5 atoms): 48 s on 8 vCPUs (AMD EPYC)."]}